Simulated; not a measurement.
{"formula": "Sr3ScRhO6", "space_group": "R-3c", "property": "core-level binding energy in X-ray photoemission", "of": {"line": "Rh 3d5/2"}, "method": {"name": "HSE06 without the valence electrons' spin–orbit coupling, with a core electron taken out of one atom in a supercell of 44 atoms, and the valence electrons relaxed (ΔSCF)", "program": "dft", "known_error": "In our tests without moments, this calculation in HSE06 put 15 measured lines of elements past Ti too low by 0.4 to 2.8 eV, so only differences between one element's crystals should be set against measurements."}, "notes": ["The hole leaves the supercell charged. The DFT code adds 0.55 eV for its periodic images, with the electrons' permittivity of 4.1 to 5.2 that it gives in r²SCAN.", "Counted from the valence band's top, an energy tells as much of that top as of the atom's charge, and a spectrum that is counted from the Fermi level would lie higher.", "The energies are the calculation's own, with no measured line to set their scale. In the supercell, the DFT code's search for a lower state of the electrons was off. Satellites, vibrations and surfaces are left out.", "The remaining notes are on the crystal's structure and ground state.", "In our tests on compounds of Rh, Ir, Pd, Pt or Au with oxygen or a halogen, the gap in r²SCAN was typically 30 to 50% narrower than HSE06's, which may itself be too wide."], "structure": {"cell": {"a": 9.681, "c": 11.036}, "sites": [["Sr", "18e", 0.3695, 0, 0.25], ["Sc", "6a", 0, 0, 0.25], ["Rh", "6b", 0, 0, 0], ["O", "36f", 0.0206, 0.1733, 0.381]], "relaxed_in": "r²SCAN", "starting_structure": "a calculated one from the Materials Project"}, "values": {"binding_energy_from_the_valence_band_top_eV": 306.44, "counted_from": "the valence band's top"}, "ground_state": {"method": "r²SCAN", "program": "dft", "energy_above_hull_meV_per_atom": 0, "magnetic_order": "none"}, "notes_on_the_results": {"notes": ["The same calculation in plain r²SCAN gives 308.88 eV. Part of that difference is the core's own, and alike in all of the element's crystals."]}, "run_times": {"this_property": ["HSE06 single point (22 atoms, 18 k-points): 17 s on 16 vCPUs (AMD EPYC).", "r²SCAN DFPT permittivity and Born charges with their ground state (22 atoms, 80 k-points, 80-point k-mesh for the density and further k-points of its own for the field's response): 12 s on 16 vCPUs (AMD EPYC).", "pydefect, image-charge correction: 1 s on 4 vCPUs (Intel Xeon).", "HSE06 ΔSCF core-level binding energy from a ground state and a spin-polarised core-hole run (44 atoms, 9 k-points): 3.6 min on 16 vCPUs (AMD EPYC).", "r²SCAN single point (22 atoms, 18 k-points): 4 s on 4 vCPUs (AMD EPYC).", "r²SCAN ΔSCF core-level binding energy from a ground state and a spin-polarised core-hole run (44 atoms, 9 k-points): 24 s on 16 vCPUs (AMD EPYC).", "Together these used 72 vCPU-minutes."]}}